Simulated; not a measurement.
{"formula": "Au5ZnIn", "space_group": "Cmcm", "property": "electric field gradients and quadrupole couplings", "method": {"name": "r²SCAN", "program": "dft", "known_error": "These runs use's own PAW data, which differ from the ground state's."}, "notes": ["The gradients are for atoms at rest. Vzz is the tensor's principal value of largest size. A coupling is the size of eQVzz/h, for the isotope's tabulated quadrupole moment Q (Stone, IAEA, INDC(NDS)-0833, 2021). A site's number counts its element's sites in the structure's order.", "Spin–orbit coupling is left out, which can move the gradients at and beside Au and In. In our tests it moved some heavy elements' by next to nothing, and Bi's in Bi₂Se₃ by over half."], "caution": "Some of these results are doubtful; see the notes after them.", "values": {"sites": {"Au1": {"Vzz_1e21_V_per_m2": 5.01, "asymmetry": 0.03, "Vzz_axis": "along a", "isotope": "197Au", "quadrupole_coupling_size_MHz": 66.3, "highest_NQR_line_MHz": 33.1}, "Au2": {"Vzz_1e21_V_per_m2": -9.95, "asymmetry": 0.78, "Vzz_axis": "at 20° to its shortest bond (to Zn)", "isotope": "197Au", "quadrupole_coupling_size_MHz": 132, "highest_NQR_line_MHz": 72.1}, "Zn": {"Vzz_1e21_V_per_m2": 5.87, "asymmetry": 0.49, "isotope": "67Zn", "quadrupole_coupling_size_MHz": 17.3, "highest_NQR_line_MHz": 4.98}, "In": {"Vzz_1e21_V_per_m2": -12.4, "asymmetry": 0.32, "isotope": "115In", "quadrupole_coupling_size_MHz": 231, "highest_NQR_line_MHz": 38.2}}}, "structure": {"cell": {"a": 7.346, "b": 6.535, "c": 10.578}, "sites": [["Au", "4c", 0, 0.073, 0.25], ["Au", "16h", 0.1972, 0.3665, 0.106], ["Zn", "4a", 0, 0, 0], ["In", "4c", 0, 0.6564, 0.25]], "relaxed_in": "r²SCAN", "starting_structure": "a calculated one from the Alexandria database"}, "ground_state": {"method": "r²SCAN", "program": "dft", "energy_above_hull_meV_per_atom": 23, "magnetic_order": "none"}, "notes_on_the_results": {"notes": ["At Au1, a coarser mesh of k-points changes the gradient by 13%.", "By Löwdin's projections in the DFT code, Au1's d orbitals hold 9.74 electrons, and dxy + dx²−y² − (dxz + dyz)/2 − dz² is −0.05, with z along the axis of Vzz; Au2's d orbitals hold 9.74 electrons, and dxy + dx²−y² − (dxz + dyz)/2 − dz² is +0.01, with z along the axis of Vzz. These counts move charge from anions to cations, so they compare only between sites with like neighbours, and to about 0.03 electron. A positive imbalance makes Vzz more positive, but uneven p orbitals, which aren't counted, often outweigh it.", "The gradient at Au1 and Au2 is less sure than the known error says. Those of linear gold(I) were 11 to 38% too small, and those of square-planar gold(III) up to 1.9 mm/s off, most of all where the measured one is near zero.", "At Zn and In, a coarser mesh of k-points may change the gradient by up to a quarter, or by 0.04 × 10²¹ V/m² where it is small."]}, "run_times": {"this_property": ["r²SCAN single point with electric field gradients (14 atoms, 726 k-points): 2.5 min on 4 vCPUs (Intel Xeon).", "r²SCAN single point with electric field gradients on a coarser k-mesh as a check (14 atoms, 400 k-points): 91 s on 4 vCPUs (Intel Xeon).", "r²SCAN single point (14 atoms, 400 k-points): 20 s on 16 vCPUs (AMD EPYC).", "Together these used 21 vCPU-minutes."]}}